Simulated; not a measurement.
{"material": "amorphous Lu₀.₆Ta₀.₄O₁.₁₆N₀.₅ on GaN", "family": "amorphous insulators on GaN and silicon carbide", "design": {"channel": "GaN", "host": "Lu", "guest": "Ta", "share": 0.4, "nitrogen": 0.3}, "what": "one periodic stack of amorphous Lu₀.₆Ta₀.₄O₁.₁₆N₀.₅ and GaN(0001), with two interfaces", "formula": "Ga120Lu24Ta16H18N142O52", "method": "Quenched from the melt with the learned potential PET-MAD, and partly relaxed in r²SCAN with the channel's inner planes held. The barriers use this stack's line-up, HSE06 edges for the channel, and dielectric-dependent PBE0 edges for the vibrating glass. The channel is two mirrored halves, whose backs are capped with hydrogen and face each other across a gap.", "check_against_measurements": {"summary": "Barriers for holes were compared with 18 photoemission values from three groups, mostly of simple oxides on GaN. A change of insulator within one group's values was 0.63 eV off, against 1.03 eV for predicting no change, but among the metal oxides alone it was hardly better than predicting no change. Barriers for electrons failed the same check (1.6 eV off, no better than no change), and oxynitrides, the interface's own dipole and the other properties are unchecked.", "properties": {"barrier for holes": {"bar": "missed, with an error in a change of 0.63 eV, where 0.5 was allowed and predicting no change gives 1.03", "least_change_taken_as_resolved": "0.65 eV"}}, "failed": {"barrier for electrons": "an error in a change of 1.63 eV, against a bar of 0.50 and 1.60 for predicting no change"}}, "known_limit": "Against 12 measured cases on GaN and SiC, ten of this method's conduction edges were within about 0.8 eV, as often high as low. MgO's was about 3 eV too low, and that of an oxide of Al and Ti 1.5 eV too high. So a change in the barrier for electrons between insulators was no better than predicting none.", "caveats": ["By our own rule, a cell is partly crystallised if its cations' strongest Bragg peak is over half a perfect crystal's. Glassy ones have 0.15 to 0.4 of it, and some lie between.", "The hybrid's gaps of these glasses can miss those of real films by about 2 eV either way. Silica's is 9.9 eV against a measured 8.9 (Afanas'ev and Stesmans, 2000), and MgO's barriers on GaN are 2.3 eV for holes and 0.1 for electrons, against a measured 1.2 and 2.8 (Supardan and colleagues, 2019)."], "quench_ps": 13.8, "partly_crystallised": false, "strongest_bragg_peak_of_the_cations": 0.237, "barriers_ev": {"electrons": 1.051, "holes": -0.097}, "r2scan_gap_at_one_k_point_ev": 1.558, "largest_force_left_ev_angstrom": 0.025, "structure_from_learned_potential": {"lattice_angstrom": [[9.567, 5.524, 0.0], [-9.567, 5.524, 0.0], [0.0, 0.0, 45.792]], "sites_fractional": [["Ga", 0.9968, 0.5012, 0.6045], ["Ga", 0.1641, 0.8378, 0.6098], ["Ga", 0.9971, 0.9995, 0.6126], ["Ga", 0.1707, 0.3443, 0.6123], ["Ga", 0.3345, 0.6748, 0.6124], ["Ga", 0.3282, 0.1724, 0.6132], ["Ga", 0.4989, 0.5039, 0.6119], ["Ga", 0.6624, 0.8327, 0.6131], ["Ga", 0.4953, 0.0042, 0.6151], ["Ga", 0.6596, 0.3327, 0.6148], ["Ga", 0.8301, 0.6672, 0.6116], ["Ga", 0.8362, 0.1615, 0.6121], ["N", 0.1644, 0.6688, 0.598], ["N", 0.3328, 0.0059, 0.599], ["N", 0.1618, 0.1713, 0.5988], ["N", 0.335, 0.5086, 0.5979], ["N", 0.4986, 0.8417, 0.599], ["N", 0.4988, 0.3356, 0.5988], ["N", 0.6655, 0.6681, 0.598], ["N", 0.8316, 0.9975, 0.5975], ["N", 0.6674, 0.1685, 0.6015], ["N", 0.8266, 0.4959, 0.5986], ["N", 0.9965, 0.8337, 0.5973], ["N", 0.9983, 0.3341, 0.5986], ["Ga", 0.1686, 0.6684, 0.5547], ["Ga", 0.3346, 0.0018, 0.5561], ["Ga", 0.166, 0.1667, 0.5562], ["Ga", 0.334, 0.5012, 0.5557], ["Ga", 0.5007, 0.8352, 0.5564], ["Ga", 0.4998, 0.3336, 0.5562], ["Ga", 0.6662, 0.6673, 0.5558], ["Ga", 0.8331, 0.9988, 0.5556], ["Ga", 0.6664, 0.1666, 0.557], ["Ga", 0.8301, 0.4992, 0.5551], ["Ga", 0.9991, 0.8338, 0.5553], ["Ga", 1.0, 0.3313, 0.555], ["N", 0.0, 0.5, 0.542], ["N", 0.1667, 0.8333, 0.542], ["N", 0.0, 0.0, 0.542], ["N", 0.1667, 0.3333, 0.542], ["N", 0.3333, 0.6667, 0.542], ["N", 0.3333, 0.1667, 0.542], ["N", 0.5, 0.5, 0.542], ["N", 0.6667, 0.8333, 0.542], ["N", 0.5, 0.0, 0.542], ["N", 0.6667, 0.3333, 0.542], ["N", 0.8333, 0.6667, 0.542], ["N", 0.8333, 0.1667, 0.542], ["Ga", 0.0, 0.5, 0.4993], ["Ga", 0.1667, 0.8333, 0.4993], ["Ga", 0.0, 0.0, 0.4993], ["Ga", 0.1667, 0.3333, 0.4993], ["Ga", 0.3333, 0.6667, 0.4993], ["Ga", 0.3333, 0.1667, 0.4993], ["Ga", 0.5, 0.5, 0.4993], ["Ga", 0.6667, 0.8333, 0.4993], ["Ga", 0.5, 0.0, 0.4993], ["Ga", 0.6667, 0.3333, 0.4993], ["Ga", 0.8333, 0.6667, 0.4993], ["Ga", 0.8333, 0.1667, 0.4993], ["N", 0.1667, 0.6667, 0.4853], ["N", 0.3333, 1.0, 0.4853], ["N", 0.1667, 0.1667, 0.4853], ["N", 0.3333, 0.5, 0.4853], ["N", 0.5, 0.8333, 0.4853], ["N", 0.5, 0.3333, 0.4853], ["N", 0.6667, 0.6667, 0.4853], ["N", 0.8333, 1.0, 0.4853], ["N", 0.6667, 0.1667, 0.4853], ["N", 0.8333, 0.5, 0.4853], ["N", 0.0, 0.8333, 0.4853], ["N", 1.0, 0.3333, 0.4853], ["Ga", 0.1667, 0.6667, 0.4426], ["Ga", 0.3333, 1.0, 0.4426], ["Ga", 0.1667, 0.1667, 0.4426], ["Ga", 0.3333, 0.5, 0.4426], ["Ga", 0.5, 0.8333, 0.4426], ["Ga", 0.5, 0.3333, 0.4426], ["Ga", 0.6667, 0.6667, 0.4426], ["Ga", 0.8333, 1.0, 0.4426], ["Ga", 0.6667, 0.1667, 0.4426], ["Ga", 0.8333, 0.5, 0.4426], ["Ga", 0.0, 0.8333, 0.4426], ["Ga", 1.0, 0.3333, 0.4426], ["N", 0.0, 0.5, 0.4286], ["N", 0.1667, 0.8333, 0.4286], ["N", 0.0, 0.0, 0.4286], ["N", 0.1667, 0.3333, 0.4286], ["N", 0.3333, 0.6667, 0.4286], ["N", 0.3333, 0.1667, 0.4286], ["N", 0.5, 0.5, 0.4286], ["N", 0.6667, 0.8333, 0.4286], ["N", 0.5, 0.0, 0.4286], ["N", 0.6667, 0.3333, 0.4286], ["N", 0.8333, 0.6667, 0.4286], ["N", 0.8333, 0.1667, 0.4286], ["Ga", 0.0, 0.5, 0.3859], ["Ga", 0.1667, 0.8333, 0.3859], ["Ga", 0.0, 0.0, 0.3859], ["Ga", 0.1667, 0.3333, 0.3859], ["Ga", 0.3333, 0.6667, 0.3859], ["Ga", 0.3333, 0.1667, 0.3859], ["Ga", 0.5, 0.5, 0.3859], ["Ga", 0.6667, 0.8333, 0.3859], ["Ga", 0.5, 0.0, 0.3859], ["Ga", 0.6667, 0.3333, 0.3859], ["Ga", 0.8333, 0.6667, 0.3859], ["Ga", 0.8333, 0.1667, 0.3859], ["N", 0.1667, 0.6667, 0.3719], ["N", 0.3333, 1.0, 0.3719], ["N", 0.1667, 0.1667, 0.3719], ["N", 0.3333, 0.5, 0.3719], ["N", 0.5, 0.8333, 0.3719], ["N", 0.5, 0.3333, 0.3719], ["N", 0.6667, 0.6667, 0.3719], ["N", 0.8333, 1.0, 0.3719], ["N", 0.6667, 0.1667, 0.3719], ["N", 0.8333, 0.5, 0.3719], ["N", 0.0, 0.8333, 0.3719], ["N", 1.0, 0.3333, 0.3719], ["H", 0.3333, 1.0, 0.3496], ["H", 0.1667, 0.1667, 0.3496], ["H", 0.3333, 0.5, 0.3496], ["H", 0.5, 0.8333, 0.3496], ["H", 0.6667, 0.6667, 0.3496], ["H", 0.6667, 0.1667, 0.3496], ["H", 0.8333, 0.5, 0.3496], ["H", 0.0, 0.8333, 0.3496], ["H", 1.0, 0.3333, 0.3496], ["Ga", 0.9972, 0.505, 0.0044], ["Ga", 0.1618, 0.8331, 0.0005], ["Ga", 0.9942, 0.9974, 0.0017], ["Ga", 0.1669, 0.3395, 0.0069], ["Ga", 0.3265, 0.6629, 0.0], ["Ga", 0.3328, 0.1717, 0.0014], ["Ga", 0.4979, 0.505, 0.9995], ["Ga", 0.6632, 0.8356, 0.9996], ["Ga", 0.4973, 0.9985, 0.9994], ["Ga", 0.6641, 0.335, 0.999], ["Ga", 0.8273, 0.6662, 0.9969], ["Ga", 0.8309, 0.1713, 0.997], ["N", 0.1639, 0.671, 0.0155], ["N", 0.3303, 0.0013, 0.0136], ["N", 0.1628, 0.1679, 0.0137], ["N", 0.3339, 0.5, 0.0163], ["N", 0.495, 0.8326, 0.0138], ["N", 0.4996, 0.3373, 0.0135], ["N", 0.6665, 0.6708, 0.0136], ["N", 0.8304, 0.0057, 0.0133], ["N", 0.6639, 0.1674, 0.0127], ["N", 0.8267, 0.5021, 0.0144], ["N", 0.9947, 0.8306, 0.0141], ["N", 0.9968, 0.3345, 0.0142], ["Ga", 0.1675, 0.6681, 0.0575], ["Ga", 0.3332, 0.9995, 0.0566], ["Ga", 0.1663, 0.1656, 0.0576], ["Ga", 0.3354, 0.5016, 0.0582], ["Ga", 0.4997, 0.8334, 0.0564], ["Ga", 0.5009, 0.3347, 0.0564], ["Ga", 0.6676, 0.6676, 0.0561], ["Ga", 0.8321, 0.0007, 0.0563], ["Ga", 0.6663, 0.1668, 0.056], ["Ga", 0.8311, 0.5009, 0.0568], ["Ga", 0.9988, 0.8314, 0.0566], ["Ga", 0.9979, 0.3325, 0.0577], ["N", 0.0, 0.5, 0.0707], ["N", 0.1667, 0.8333, 0.0707], ["N", 0.0, 0.0, 0.0707], ["N", 0.1667, 0.3333, 0.0707], ["N", 0.3333, 0.6667, 0.0707], ["N", 0.3333, 0.1667, 0.0707], ["N", 0.5, 0.5, 0.0707], ["N", 0.6667, 0.8333, 0.0707], ["N", 0.5, 0.0, 0.0707], ["N", 0.6667, 0.3333, 0.0707], ["N", 0.8333, 0.6667, 0.0707], ["N", 0.8333, 0.1667, 0.0707], ["Ga", 0.0, 0.5, 0.1134], ["Ga", 0.1667, 0.8333, 0.1134], ["Ga", 0.0, 0.0, 0.1134], ["Ga", 0.1667, 0.3333, 0.1134], ["Ga", 0.3333, 0.6667, 0.1134], ["Ga", 0.3333, 0.1667, 0.1134], ["Ga", 0.5, 0.5, 0.1134], ["Ga", 0.6667, 0.8333, 0.1134], ["Ga", 0.5, 0.0, 0.1134], ["Ga", 0.6667, 0.3333, 0.1134], ["Ga", 0.8333, 0.6667, 0.1134], ["Ga", 0.8333, 0.1667, 0.1134], ["N", 0.1667, 0.6667, 0.1274], ["N", 0.3333, 1.0, 0.1274], ["N", 0.1667, 0.1667, 0.1274], ["N", 0.3333, 0.5, 0.1274], ["N", 0.5, 0.8333, 0.1274], ["N", 0.5, 0.3333, 0.1274], ["N", 0.6667, 0.6667, 0.1274], ["N", 0.8333, 1.0, 0.1274], ["N", 0.6667, 0.1667, 0.1274], ["N", 0.8333, 0.5, 0.1274], ["N", 0.0, 0.8333, 0.1274], ["N", 1.0, 0.3333, 0.1274], ["Ga", 0.1667, 0.6667, 0.1702], ["Ga", 0.3333, 1.0, 0.1702], ["Ga", 0.1667, 0.1667, 0.1702], ["Ga", 0.3333, 0.5, 0.1702], ["Ga", 0.5, 0.8333, 0.1702], ["Ga", 0.5, 0.3333, 0.1702], ["Ga", 0.6667, 0.6667, 0.1702], ["Ga", 0.8333, 1.0, 0.1702], ["Ga", 0.6667, 0.1667, 0.1702], ["Ga", 0.8333, 0.5, 0.1702], ["Ga", 0.0, 0.8333, 0.1702], ["Ga", 1.0, 0.3333, 0.1702], ["N", 0.0, 0.5, 0.1841], ["N", 0.1667, 0.8333, 0.1841], ["N", 0.0, 0.0, 0.1841], ["N", 0.1667, 0.3333, 0.1841], ["N", 0.3333, 0.6667, 0.1841], ["N", 0.3333, 0.1667, 0.1841], ["N", 0.5, 0.5, 0.1841], ["N", 0.6667, 0.8333, 0.1841], ["N", 0.5, 0.0, 0.1841], ["N", 0.6667, 0.3333, 0.1841], ["N", 0.8333, 0.6667, 0.1841], ["N", 0.8333, 0.1667, 0.1841], ["Ga", 0.0, 0.5, 0.2269], ["Ga", 0.1667, 0.8333, 0.2269], ["Ga", 0.0, 0.0, 0.2269], ["Ga", 0.1667, 0.3333, 0.2269], ["Ga", 0.3333, 0.6667, 0.2269], ["Ga", 0.3333, 0.1667, 0.2269], ["Ga", 0.5, 0.5, 0.2269], ["Ga", 0.6667, 0.8333, 0.2269], ["Ga", 0.5, 0.0, 0.2269], ["Ga", 0.6667, 0.3333, 0.2269], ["Ga", 0.8333, 0.6667, 0.2269], ["Ga", 0.8333, 0.1667, 0.2269], ["N", 0.1667, 0.6667, 0.2408], ["N", 0.3333, 1.0, 0.2408], ["N", 0.1667, 0.1667, 0.2408], ["N", 0.3333, 0.5, 0.2408], ["N", 0.5, 0.8333, 0.2408], ["N", 0.5, 0.3333, 0.2408], ["N", 0.6667, 0.6667, 0.2408], ["N", 0.8333, 1.0, 0.2408], ["N", 0.6667, 0.1667, 0.2408], ["N", 0.8333, 0.5, 0.2408], ["N", 0.0, 0.8333, 0.2408], ["N", 1.0, 0.3333, 0.2408], ["H", 0.3333, 1.0, 0.2631], ["H", 0.1667, 0.1667, 0.2631], ["H", 0.3333, 0.5, 0.2631], ["H", 0.5, 0.8333, 0.2631], ["H", 0.6667, 0.6667, 0.2631], ["H", 0.6667, 0.1667, 0.2631], ["H", 0.8333, 0.5, 0.2631], ["H", 0.0, 0.8333, 0.2631], ["H", 1.0, 0.3333, 0.2631], ["O", 0.0581, 0.7415, 0.7026], ["N", 0.7261, 0.1013, 0.7569], ["O", 0.1831, 0.5947, 0.7048], ["O", 0.332, 0.6981, 0.6521], ["O", 0.5427, 0.3291, 0.8297], ["N", 0.046, 0.7719, 0.8939], ["Ta", 0.4117, 0.4228, 0.7378], ["Lu", 0.274, 0.8239, 0.8772], ["N", 0.3262, 0.1939, 0.654], ["Lu", 0.715, 0.1829, 0.6766], ["O", 0.7355, 0.033, 0.7032], ["N", 0.962, 0.9608, 0.9078], ["Lu", 0.5002, 0.5285, 0.8649], ["O", 0.5624, 0.4198, 0.7676], ["N", 0.2918, 0.6131, 0.962], ["N", 0.2934, 0.0165, 0.9021], ["O", 0.1727, 0.0007, 0.7944], ["Lu", 0.1573, 0.6346, 0.9357], ["O", 0.2968, 0.878, 0.7609], ["Ta", 0.9515, 0.6764, 0.8521], ["Ta", 0.853, 0.3642, 0.939], ["O", 0.5002, 0.5156, 0.652], ["O", 0.7941, 0.3835, 0.7852], ["Lu", 0.4164, 0.1647, 0.8652], ["Ta", 0.2988, 0.5017, 0.8082], ["Lu", 0.072, 0.4511, 0.8655], ["O", 0.7844, 0.4501, 0.9075], ["Ta", 0.8957, 0.1936, 0.7317], ["N", 0.667, 0.842, 0.6534], ["N", 0.1571, 0.8421, 0.9565], ["Lu", 0.6681, 0.3191, 0.7438], ["O", 0.4752, 0.9971, 0.9582], ["O", 0.3067, 0.2143, 0.7501], ["O", 0.058, 0.5839, 0.7549], ["O", 0.6902, 0.9688, 0.8969], ["O", 0.2772, 0.3152, 0.8085], ["O", 0.5151, 0.3273, 0.7065], ["O", 0.2833, 0.0149, 0.7013], ["O", 0.856, 0.1445, 0.6524], ["Ta", 0.996, 0.5489, 0.7177], ["Ta", 0.7103, 0.3993, 0.8692], ["Lu", 0.3606, 0.5505, 0.6774], ["O", 0.9752, 0.8771, 0.7542], ["O", 0.6836, 0.3526, 0.9581], ["O", 0.5661, 0.6248, 0.9042], ["Ta", 0.3275, 0.0144, 0.943], ["O", 0.9969, 0.2861, 0.764], ["Lu", 0.6366, 0.8357, 0.804], ["O", 0.4894, 0.6279, 0.8215], ["N", 0.9676, 0.7021, 0.8078], ["O", 0.9748, 0.5054, 0.9641], ["O", 0.6424, 0.3211, 0.6569], ["N", 0.8447, 0.6503, 0.6524], ["Lu", 0.15, 0.2073, 0.6761], ["Lu", 0.0063, 0.5208, 0.8012], ["O", 0.9791, 0.9738, 0.9617], ["Ta", 0.7304, 0.0946, 0.8661], ["Lu", 0.8286, 0.1899, 0.7978], ["O", 0.2462, 0.6455, 0.7972], ["Lu", 0.7098, 0.5143, 0.8058], ["N", 0.8768, 0.4556, 0.8454], ["O", 0.5136, 0.8364, 0.7696], ["O", 0.3301, 0.7198, 0.9062], ["N", 0.9944, 0.9835, 0.6547], ["O", 0.3454, 0.9712, 0.841], ["N", 0.8277, 0.6732, 0.954], ["Lu", 0.1963, 0.994, 0.7448], ["O", 0.274, 0.4638, 0.8546], ["Ta", 0.0903, 0.9666, 0.8814], ["O", 0.501, 0.524, 0.9602], ["Ta", 0.4342, 0.1644, 0.6805], ["O", 0.7509, 0.7333, 0.7865], ["N", 0.5512, 0.5878, 0.7162], ["O", 0.014, 0.438, 0.9116], ["Ta", 0.5222, 0.9926, 0.7466], ["N", 0.3455, 0.5078, 0.766], ["O", 0.1533, 0.8377, 0.6501], ["Lu", 0.7617, 0.7048, 0.7386], ["N", 0.9145, 0.0295, 0.8036], ["O", 0.9913, 0.8849, 0.8452], ["O", 0.5203, 0.3684, 0.888], ["O", 0.8073, 0.5455, 0.7231], ["N", 0.8767, 0.3424, 0.7107], ["Ta", 0.9839, 0.808, 0.6706], ["N", 0.6325, 0.1946, 0.8738], ["Lu", 0.2275, 0.8364, 0.8075], ["Ta", 0.9822, 0.8284, 0.9376], ["O", 0.2778, 0.372, 0.7066], ["O", 0.4283, 0.8448, 0.7169], ["O", 0.1848, 0.3804, 0.6519], ["O", 0.4837, 0.0342, 0.6573], ["O", 0.2063, 0.1467, 0.8617], ["Lu", 0.2892, 0.8172, 0.6822], ["N", 0.6723, 0.0185, 0.8287], ["O", 0.3311, 0.1669, 0.9606], ["O", 0.5693, 0.1317, 0.7134], ["O", 0.9979, 0.1258, 0.7102], ["N", 0.7366, 0.5878, 0.8535], ["Lu", 0.087, 0.1956, 0.8324], ["O", 0.6572, 0.8516, 0.9595], ["N", 0.8423, 0.1995, 0.955], ["O", 0.9319, 0.2137, 0.8617], ["N", 0.1303, 0.6676, 0.8474], ["Lu", 0.6497, 0.5168, 0.6801], ["Ta", 0.8144, 0.9591, 0.6757], ["Lu", 0.3044, 0.6775, 0.7501], ["O", 0.5006, 0.1312, 0.7687], ["Lu", 0.3948, 0.2228, 0.7926], ["O", 0.8466, 0.8213, 0.6988], ["Ta", 0.9598, 0.8868, 0.7959], ["Lu", 0.8173, 0.0075, 0.9346], ["O", 0.0748, 0.3813, 0.8174], ["Lu", 0.6288, 0.4997, 0.9306], ["Lu", 0.4784, 0.6967, 0.9358]]}, "structure_after_r2scan": {"lattice_angstrom": [[9.567, 5.524, 0.0], [-9.567, 5.524, 0.0], [0.0, 0.0, 45.792]], "sites_fractional": [["Ga", 0.9995, 0.4992, 0.6054], ["Ga", 0.1676, 0.8347, 0.6103], ["Ga", 0.0003, 0.9951, 0.6133], ["Ga", 0.1735, 0.3403, 0.6133], ["Ga", 0.3371, 0.6696, 0.613], ["Ga", 0.3321, 0.1688, 0.6139], ["Ga", 0.5026, 0.4999, 0.6125], ["Ga", 0.6655, 0.8287, 0.6135], ["Ga", 0.4983, 0.0, 0.6152], ["Ga", 0.6636, 0.3279, 0.6149], ["Ga", 0.8327, 0.663, 0.6121], ["Ga", 0.839, 0.1574, 0.6122], ["N", 0.1678, 0.6658, 0.5981], ["N", 0.3358, 0.0027, 0.599], ["N", 0.1651, 0.1679, 0.5992], ["N", 0.3379, 0.5044, 0.5983], ["N", 0.5011, 0.8374, 0.5992], ["N", 0.5022, 0.332, 0.599], ["N", 0.6682, 0.6644, 0.598], ["N", 0.8349, 0.9937, 0.5976], ["N", 0.6702, 0.164, 0.6009], ["N", 0.8289, 0.4924, 0.5984], ["N", 0.9995, 0.8299, 0.5974], ["N", 0.0015, 0.3319, 0.5991], ["Ga", 0.1688, 0.6682, 0.5551], ["Ga", 0.335, 0.0016, 0.5563], ["Ga", 0.1663, 0.1663, 0.5567], ["Ga", 0.3344, 0.5008, 0.5561], ["Ga", 0.5009, 0.8348, 0.5567], ["Ga", 0.5002, 0.3332, 0.5565], ["Ga", 0.6666, 0.6668, 0.5561], ["Ga", 0.8335, 0.9982, 0.5559], ["Ga", 0.6666, 0.166, 0.5572], ["Ga", 0.8304, 0.4989, 0.5554], ["Ga", 0.9994, 0.8335, 0.5556], ["Ga", 0.0004, 0.3311, 0.5555], ["N", 0.0, 0.5, 0.542], ["N", 0.1667, 0.8333, 0.542], ["N", 0.0, 0.0, 0.542], ["N", 0.1667, 0.3333, 0.542], ["N", 0.3333, 0.6667, 0.542], ["N", 0.3333, 0.1667, 0.542], ["N", 0.5, 0.5, 0.542], ["N", 0.6667, 0.8333, 0.542], ["N", 0.5, 0.0, 0.542], ["N", 0.6667, 0.3333, 0.542], ["N", 0.8333, 0.6667, 0.542], ["N", 0.8333, 0.1667, 0.542], ["Ga", 0.0, 0.5, 0.4993], ["Ga", 0.1667, 0.8333, 0.4993], ["Ga", 0.0, 0.0, 0.4993], ["Ga", 0.1667, 0.3333, 0.4993], ["Ga", 0.3333, 0.6667, 0.4993], ["Ga", 0.3333, 0.1667, 0.4993], ["Ga", 0.5, 0.5, 0.4993], ["Ga", 0.6667, 0.8333, 0.4993], ["Ga", 0.5, 0.0, 0.4993], ["Ga", 0.6667, 0.3333, 0.4993], ["Ga", 0.8333, 0.6667, 0.4993], ["Ga", 0.8333, 0.1667, 0.4993], ["N", 0.1667, 0.6667, 0.4853], ["N", 0.3333, 1.0, 0.4853], ["N", 0.1667, 0.1667, 0.4853], ["N", 0.3333, 0.5, 0.4853], ["N", 0.5, 0.8333, 0.4853], ["N", 0.5, 0.3333, 0.4853], ["N", 0.6667, 0.6667, 0.4853], ["N", 0.8333, 1.0, 0.4853], ["N", 0.6667, 0.1667, 0.4853], ["N", 0.8333, 0.5, 0.4853], ["N", 0.0, 0.8333, 0.4853], ["N", 1.0, 0.3333, 0.4853], ["Ga", 0.1667, 0.6667, 0.4426], ["Ga", 0.3333, 1.0, 0.4426], ["Ga", 0.1667, 0.1667, 0.4426], ["Ga", 0.3333, 0.5, 0.4426], ["Ga", 0.5, 0.8333, 0.4426], ["Ga", 0.5, 0.3333, 0.4426], ["Ga", 0.6667, 0.6667, 0.4426], ["Ga", 0.8333, 1.0, 0.4426], ["Ga", 0.6667, 0.1667, 0.4426], ["Ga", 0.8333, 0.5, 0.4426], ["Ga", 0.0, 0.8333, 0.4426], ["Ga", 1.0, 0.3333, 0.4426], ["N", 0.0, 0.5, 0.4286], ["N", 0.1667, 0.8333, 0.4286], ["N", 0.0, 0.0, 0.4286], ["N", 0.1667, 0.3333, 0.4286], ["N", 0.3333, 0.6667, 0.4286], ["N", 0.3333, 0.1667, 0.4286], ["N", 0.5, 0.5, 0.4286], ["N", 0.6667, 0.8333, 0.4286], ["N", 0.5, 0.0, 0.4286], ["N", 0.6667, 0.3333, 0.4286], ["N", 0.8333, 0.6667, 0.4286], ["N", 0.8333, 0.1667, 0.4286], ["Ga", 0.0, 0.5, 0.3859], ["Ga", 0.1667, 0.8333, 0.3859], ["Ga", 0.0, 0.0, 0.3859], ["Ga", 0.1667, 0.3333, 0.3859], ["Ga", 0.3333, 0.6667, 0.3859], ["Ga", 0.3333, 0.1667, 0.3859], ["Ga", 0.5, 0.5, 0.3859], ["Ga", 0.6667, 0.8333, 0.3859], ["Ga", 0.5, 0.0, 0.3859], ["Ga", 0.6667, 0.3333, 0.3859], ["Ga", 0.8333, 0.6667, 0.3859], ["Ga", 0.8333, 0.1667, 0.3859], ["N", 0.1667, 0.6667, 0.3719], ["N", 0.3333, 1.0, 0.3719], ["N", 0.1667, 0.1667, 0.3719], ["N", 0.3333, 0.5, 0.3719], ["N", 0.5, 0.8333, 0.3719], ["N", 0.5, 0.3333, 0.3719], ["N", 0.6667, 0.6667, 0.3719], ["N", 0.8333, 1.0, 0.3719], ["N", 0.6667, 0.1667, 0.3719], ["N", 0.8333, 0.5, 0.3719], ["N", 0.0, 0.8333, 0.3719], ["N", 1.0, 0.3333, 0.3719], ["H", 0.3333, 1.0, 0.3496], ["H", 0.1667, 0.1667, 0.3496], ["H", 0.3333, 0.5, 0.3496], ["H", 0.5, 0.8333, 0.3496], ["H", 0.6667, 0.6667, 0.3496], ["H", 0.6667, 0.1667, 0.3496], ["H", 0.8333, 0.5, 0.3496], ["H", 0.0, 0.8333, 0.3496], ["H", 1.0, 0.3333, 0.3496], ["Ga", 0.9941, 0.5004, 0.0047], ["Ga", 0.1625, 0.8323, 0.001], ["Ga", 0.999, 0.0013, 0.001], ["Ga", 0.1807, 0.3693, 0.9966], ["Ga", 0.3258, 0.6546, 0.001], ["Ga", 0.3307, 0.1721, 0.0009], ["Ga", 0.5016, 0.5008, 0.0012], ["Ga", 0.6633, 0.8322, 0.9998], ["Ga", 0.4993, 0.9986, 1.0], ["Ga", 0.6653, 0.3314, 0.9996], ["Ga", 0.8296, 0.6659, 0.9971], ["Ga", 0.8356, 0.1699, 0.9971], ["N", 0.1641, 0.6681, 0.015], ["N", 0.3313, 0.0015, 0.0137], ["N", 0.1648, 0.1785, 0.0114], ["N", 0.3429, 0.5023, 0.0179], ["N", 0.4935, 0.8295, 0.0134], ["N", 0.501, 0.3323, 0.014], ["N", 0.6695, 0.6698, 0.0138], ["N", 0.8306, 0.0023, 0.0132], ["N", 0.6671, 0.1653, 0.0131], ["N", 0.8263, 0.501, 0.0147], ["N", 0.9969, 0.8319, 0.0143], ["N", 0.0015, 0.3351, 0.0136], ["Ga", 0.1672, 0.6676, 0.0574], ["Ga", 0.3332, 0.0002, 0.0565], ["Ga", 0.1665, 0.1698, 0.0554], ["Ga", 0.3341, 0.4993, 0.0584], ["Ga", 0.499, 0.8324, 0.0563], ["Ga", 0.5005, 0.3336, 0.0566], ["Ga", 0.6676, 0.6672, 0.0562], ["Ga", 0.8325, 0.0006, 0.0561], ["Ga", 0.6673, 0.1667, 0.056], ["Ga", 0.8312, 0.5008, 0.0569], ["Ga", 0.9988, 0.8321, 0.0566], ["Ga", 0.0007, 0.332, 0.0563], ["N", 0.0, 0.5, 0.0707], ["N", 0.1667, 0.8333, 0.0707], ["N", 0.0, 0.0, 0.0707], ["N", 0.1667, 0.3333, 0.0707], ["N", 0.3333, 0.6667, 0.0707], ["N", 0.3333, 0.1667, 0.0707], ["N", 0.5, 0.5, 0.0707], ["N", 0.6667, 0.8333, 0.0707], ["N", 0.5, 0.0, 0.0707], ["N", 0.6667, 0.3333, 0.0707], ["N", 0.8333, 0.6667, 0.0707], ["N", 0.8333, 0.1667, 0.0707], ["Ga", 0.0, 0.5, 0.1134], ["Ga", 0.1667, 0.8333, 0.1134], ["Ga", 0.0, 0.0, 0.1134], ["Ga", 0.1667, 0.3333, 0.1134], ["Ga", 0.3333, 0.6667, 0.1134], ["Ga", 0.3333, 0.1667, 0.1134], ["Ga", 0.5, 0.5, 0.1134], ["Ga", 0.6667, 0.8333, 0.1134], ["Ga", 0.5, 0.0, 0.1134], ["Ga", 0.6667, 0.3333, 0.1134], ["Ga", 0.8333, 0.6667, 0.1134], ["Ga", 0.8333, 0.1667, 0.1134], ["N", 0.1667, 0.6667, 0.1274], ["N", 0.3333, 1.0, 0.1274], ["N", 0.1667, 0.1667, 0.1274], ["N", 0.3333, 0.5, 0.1274], ["N", 0.5, 0.8333, 0.1274], ["N", 0.5, 0.3333, 0.1274], ["N", 0.6667, 0.6667, 0.1274], ["N", 0.8333, 1.0, 0.1274], ["N", 0.6667, 0.1667, 0.1274], ["N", 0.8333, 0.5, 0.1274], ["N", 0.0, 0.8333, 0.1274], ["N", 1.0, 0.3333, 0.1274], ["Ga", 0.1667, 0.6667, 0.1702], ["Ga", 0.3333, 1.0, 0.1702], ["Ga", 0.1667, 0.1667, 0.1702], ["Ga", 0.3333, 0.5, 0.1702], ["Ga", 0.5, 0.8333, 0.1702], ["Ga", 0.5, 0.3333, 0.1702], ["Ga", 0.6667, 0.6667, 0.1702], ["Ga", 0.8333, 1.0, 0.1702], ["Ga", 0.6667, 0.1667, 0.1702], ["Ga", 0.8333, 0.5, 0.1702], ["Ga", 0.0, 0.8333, 0.1702], ["Ga", 1.0, 0.3333, 0.1702], ["N", 0.0, 0.5, 0.1841], ["N", 0.1667, 0.8333, 0.1841], ["N", 0.0, 0.0, 0.1841], ["N", 0.1667, 0.3333, 0.1841], ["N", 0.3333, 0.6667, 0.1841], ["N", 0.3333, 0.1667, 0.1841], ["N", 0.5, 0.5, 0.1841], ["N", 0.6667, 0.8333, 0.1841], ["N", 0.5, 0.0, 0.1841], ["N", 0.6667, 0.3333, 0.1841], ["N", 0.8333, 0.6667, 0.1841], ["N", 0.8333, 0.1667, 0.1841], ["Ga", 0.0, 0.5, 0.2269], ["Ga", 0.1667, 0.8333, 0.2269], ["Ga", 0.0, 0.0, 0.2269], ["Ga", 0.1667, 0.3333, 0.2269], ["Ga", 0.3333, 0.6667, 0.2269], ["Ga", 0.3333, 0.1667, 0.2269], ["Ga", 0.5, 0.5, 0.2269], ["Ga", 0.6667, 0.8333, 0.2269], ["Ga", 0.5, 0.0, 0.2269], ["Ga", 0.6667, 0.3333, 0.2269], ["Ga", 0.8333, 0.6667, 0.2269], ["Ga", 0.8333, 0.1667, 0.2269], ["N", 0.1667, 0.6667, 0.2408], ["N", 0.3333, 1.0, 0.2408], ["N", 0.1667, 0.1667, 0.2408], ["N", 0.3333, 0.5, 0.2408], ["N", 0.5, 0.8333, 0.2408], ["N", 0.5, 0.3333, 0.2408], ["N", 0.6667, 0.6667, 0.2408], ["N", 0.8333, 1.0, 0.2408], ["N", 0.6667, 0.1667, 0.2408], ["N", 0.8333, 0.5, 0.2408], ["N", 0.0, 0.8333, 0.2408], ["N", 1.0, 0.3333, 0.2408], ["H", 0.3333, 1.0, 0.2631], ["H", 0.1667, 0.1667, 0.2631], ["H", 0.3333, 0.5, 0.2631], ["H", 0.5, 0.8333, 0.2631], ["H", 0.6667, 0.6667, 0.2631], ["H", 0.6667, 0.1667, 0.2631], ["H", 0.8333, 0.5, 0.2631], ["H", 0.0, 0.8333, 0.2631], ["H", 1.0, 0.3333, 0.2631], ["O", 0.065, 0.7256, 0.7022], ["N", 0.7304, 0.0906, 0.7568], ["O", 0.1918, 0.5811, 0.7055], ["O", 0.3348, 0.6836, 0.6526], ["O", 0.5575, 0.3126, 0.8307], ["N", 0.0479, 0.7565, 0.8958], ["Ta", 0.4203, 0.4085, 0.7391], ["Lu", 0.2837, 0.8084, 0.8799], ["N", 0.3357, 0.1826, 0.6546], ["Lu", 0.7263, 0.1764, 0.6777], ["O", 0.7477, 0.0233, 0.7036], ["N", 0.9651, 0.9472, 0.908], ["Lu", 0.5159, 0.5212, 0.8657], ["O", 0.571, 0.4028, 0.7681], ["N", 0.2553, 0.539, 0.9663], ["N", 0.2952, 1.0, 0.9032], ["O", 0.1825, 0.9851, 0.7957], ["Lu", 0.1491, 0.6104, 0.9382], ["O", 0.3068, 0.8601, 0.7621], ["Ta", 0.9608, 0.6572, 0.8529], ["Ta", 0.8485, 0.3459, 0.9388], ["O", 0.5095, 0.5064, 0.6524], ["O", 0.8027, 0.3668, 0.7856], ["Lu", 0.4187, 0.1487, 0.8673], ["Ta", 0.3112, 0.4873, 0.81], ["Lu", 0.0833, 0.4326, 0.8666], ["O", 0.7831, 0.4289, 0.9075], ["Ta", 0.9042, 0.1784, 0.7326], ["N", 0.6719, 0.8314, 0.6536], ["N", 0.1571, 0.8301, 0.9576], ["Lu", 0.6764, 0.2998, 0.7443], ["O", 0.4757, 0.9876, 0.9591], ["O", 0.3139, 0.2021, 0.7515], ["O", 0.0672, 0.5671, 0.7557], ["O", 0.6928, 0.9488, 0.896], ["O", 0.2907, 0.3014, 0.8111], ["O", 0.5232, 0.31, 0.7068], ["O", 0.2869, 0.9999, 0.7019], ["O", 0.8607, 0.1346, 0.652], ["Ta", 0.0042, 0.5342, 0.7185], ["Ta", 0.7156, 0.3778, 0.8679], ["Lu", 0.3734, 0.5426, 0.6791], ["O", 0.9882, 0.8583, 0.7544], ["O", 0.6813, 0.3366, 0.9588], ["O", 0.5682, 0.6104, 0.9062], ["Ta", 0.3272, 0.0033, 0.9441], ["O", 0.0002, 0.2644, 0.7657], ["Lu", 0.6517, 0.8197, 0.8039], ["O", 0.5057, 0.6147, 0.8217], ["N", 0.9807, 0.6839, 0.8087], ["O", 0.9632, 0.4875, 0.9645], ["O", 0.6564, 0.3139, 0.6565], ["N", 0.8514, 0.6417, 0.6525], ["Lu", 0.1611, 0.1967, 0.6771], ["Lu", 0.0166, 0.5008, 0.8017], ["O", 0.972, 0.9585, 0.9618], ["Ta", 0.735, 0.0756, 0.8656], ["Lu", 0.8266, 0.1688, 0.7984], ["O", 0.257, 0.6303, 0.7986], ["Lu", 0.7219, 0.4997, 0.8057], ["N", 0.8867, 0.4364, 0.8462], ["O", 0.5278, 0.8213, 0.7691], ["O", 0.3312, 0.707, 0.9125], ["N", 0.0021, 0.9748, 0.655], ["O", 0.3506, 0.9545, 0.8434], ["N", 0.8278, 0.6607, 0.9541], ["Lu", 0.2091, 0.9805, 0.7464], ["O", 0.2939, 0.4658, 0.8561], ["Ta", 0.0921, 0.9484, 0.8819], ["O", 0.5019, 0.5011, 0.9615], ["Ta", 0.4391, 0.1466, 0.6813], ["O", 0.7627, 0.7112, 0.7865], ["N", 0.5604, 0.5729, 0.7167], ["O", 0.0171, 0.4234, 0.9126], ["Ta", 0.5274, 0.9738, 0.7469], ["N", 0.3533, 0.4908, 0.7672], ["O", 0.1598, 0.8292, 0.6503], ["Lu", 0.7702, 0.6899, 0.7387], ["N", 0.9142, 0.001, 0.8037], ["O", 0.9986, 0.8656, 0.8453], ["O", 0.5258, 0.3547, 0.8884], ["O", 0.8157, 0.5308, 0.7233], ["N", 0.8853, 0.3282, 0.7121], ["Ta", 0.99, 0.7971, 0.6712], ["N", 0.6383, 0.1759, 0.8741], ["Lu", 0.2381, 0.8197, 0.8094], ["Ta", 0.9828, 0.8143, 0.9378], ["O", 0.2879, 0.3608, 0.7074], ["O", 0.4339, 0.8277, 0.7171], ["O", 0.1927, 0.3692, 0.6528], ["O", 0.4918, 0.025, 0.657], ["O", 0.2092, 0.1285, 0.8623], ["Lu", 0.2892, 0.7986, 0.6833], ["N", 0.6731, 0.998, 0.8284], ["O", 0.3277, 0.1564, 0.9603], ["O", 0.5748, 0.1135, 0.713], ["O", 0.0076, 0.1121, 0.7108], ["N", 0.7475, 0.5722, 0.854], ["Lu", 0.0894, 0.1688, 0.8309], ["O", 0.6446, 0.8288, 0.9596], ["N", 0.8388, 0.1814, 0.9547], ["O", 0.9368, 0.1914, 0.8606], ["N", 0.1404, 0.6502, 0.8504], ["Lu", 0.6564, 0.5, 0.6807], ["Ta", 0.8205, 0.9474, 0.6757], ["Lu", 0.3132, 0.6603, 0.7513], ["O", 0.5031, 0.1138, 0.7681], ["Lu", 0.4073, 0.2103, 0.7937], ["O", 0.8554, 0.8114, 0.6991], ["Ta", 0.969, 0.865, 0.7963], ["Lu", 0.8111, 0.9848, 0.9347], ["O", 0.0921, 0.3674, 0.8188], ["Lu", 0.632, 0.4801, 0.9307], ["Lu", 0.4679, 0.6577, 0.9387]]}, "definitions": "The barrier for holes is the channel's valence edge less the insulator's, and that for electrons is the insulator's conduction edge less the channel's. By our own rule, the glass's valence edge passes over one filled level for every 20 anions, which in oxides usually puts it 0.2 to 0.7 eV under the highest, and with nitrogen can put it further. Its conduction edge passes over up to as many empty levels that are spread over fewer than ten atoms.", "run_times": ["r²SCAN and HSE06 on the channel's crystal (4 atoms): 11 s on 16 vCPUs (Intel Xeon).", "melt, quench and vibrations of the glass with PET-MAD, 6 runs (106 atoms): 2,332 to 2,651 s each on 4 vCPUs (AMD EPYC).", "r²SCAN relaxation of the glass in the DFT code, 6 runs (106 atoms): 667 to 1,831 s each on 16 vCPUs (AMD EPYC, Intel Xeon).", "levels of the glass in the DFT code, once with HSE06 and twice with dielectric-dependent PBE0, 6 runs (106 atoms): 679 to 991 s each on 16 vCPUs (Intel Xeon).", "melt and quench of the insulator on the channel with PET-MAD, 10 runs (282 atoms): 724 to 1,543 s each on 16 vCPUs (AMD EPYC, Intel Xeon).", "r²SCAN relaxation of the stack in the DFT code, 10 runs (372 atoms): 419 to 1,287 s each on 16 vCPUs (Intel Xeon)."]}